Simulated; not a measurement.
{"property": "adsorption energy", "adsorbate": "N2O", "adsorbate_name": "nitrous oxide", "adsorbate_formula": "N2O", "surface": "dried amorphous SiO₂, with strained, exposed Si and 1.4 free OH per nm²", "series": ["Adsorption of oxidants on dried amorphous SiO₂, with strained, exposed Si and 1.4 free OH per nm², changing the oxidant", "Adsorption of N2O on amorphous SiO₂, changing how the surface is ended"], "definition": "The energy of the slab with one adsorbate, less those of the relaxed clean slab and the free adsorbate, so that a negative one means binding. It has no zero-point, thermal or spin–orbit term.", "method": "Plane-wave PAW DFT, with a dipole correction and Gaussian smearing of 0.01 eV, extrapolated to none. r²SCAN+rVV10 relaxed the slabs at a cutoff of 570 eV with the Γ point. rev-vdW-DF2, RPBE-D3, HSE06-D3 and ωB97M-V are self-consistent single points on those structures, at 510 eV (570 for ωB97M-V). D3 is the dftd3 library's, with zero damping for RPBE and Becke–Johnson damping for HSE06. The free adsorbate is in a box, at Γ. The DFT code's cutoffs are the middle of a smooth edge, and its single points have its search for lower electronic states. The slab's runs have no spin, and that with the adsorbate was tested for a magnetic state.", "slab": "The slab was cut from a glass that the learned potential PET-MAD-S 1.6 quenched from the melt, and that r²SCAN+rVV10 relaxed to zero stress. Its lower part is held, and the cut bonds there are capped with H or OH. That potential chose which silanols to condense, and annealed the top, and r²SCAN+rVV10 then chose among several forms. Its cell has 58 O, 29 Si and 8 H, and one adsorbate on one side, which is 0.69 per nm².", "search": "The learned potential PET-MAD with D3 proposed poses from 80 starts and 24 further moves. DFT took a few steps in 10 trials, and went on to relax 4. The search was for the whole molecule, and didn't look for its reactions, whose products may lie much lower. Starts were put in contact, so a barrier may lie between the gas and a structure here.", "known_errors": "Against 14 measured energies of small molecules on hydroxylated silica, r²SCAN+rVV10 failed our check. It missed them by 0.51 eV on average (95% of their mean), mostly binding too strongly, and changes between like cases by 0.30 eV (326%). The other methods' errors in the energies were 83% in rev-vdW-DF2, 78% in RPBE-D3, 101% in HSE06-D3 and 93% in ωB97M-V. All but one of those cases set a powder against the best site of a small patch of glass, which has deep hollows and strained Si. They leave out additions across a Si–O bond, by a rule made after the first results. On quartz, the one crystal, r²SCAN+rVV10's error was 5%. In 76 adsorptions of molecules on silicon and, less often, its oxide and nitride, mostly weak ones, the mean differences from our values corrected to CCSD(T) were 8% (0.05 eV) for r²SCAN+rVV10, 10% for rev-vdW-DF2, 12% for ωB97M-V, 15% for RPBE-D3 and 17% for HSE06-D3. In 70 random cases, two searches that were at least as thorough as this one differed by over 0.05 eV in five (by up to 1.2 eV, or about 50%), and in a sixth only one of them found a minimum with the molecule whole. So a lower structure is missed in a few per cent or more. In 25 cases, 1.3 to 2 times the area moved the energy by 0.02 eV on average (1%), and 0.19 at most. In 27 cases on nine crystalline faces, a slab half as thick again moved it by 0.01 eV on average (1%) and 0.08 at most, but on rutile TiO₂(110) the thickness moved it by up to 0.3 eV (12%). ", "notes": ["This is one patch of 1.5 nm² of one glass, whose sites differ from each other and from other patches'. It has strained small rings, and hollows about 5 Å deep. Its two silanols are a vicinal pair, with no hydrogen bond. One top Si is strongly flattened, and may be unusually reactive.", "The energies here count from a higher, metastable form."], "adsorption_energy_eV": {"r²SCAN+rVV10": -0.35, "rev-vdW-DF2": -0.24, "RPBE-D3": -0.19, "HSE06-D3": -0.26, "ωB97M-V": -0.37}, "agreement": "The 5 functionals agree on the sign. They span 0.18 eV, or 51% of r²SCAN+rVV10's value.", "in_r²SCAN+rVV10": {"geometry": {"about": "A bond here is a distance within 0.4 Å of the sum of two covalent radii, or 0.3 Å with H.", "binding": "No atom of it is within bonding distance of the surface, and it has no ordinary hydrogen bond.", "pair_that_comes_nearest_to_a_bond_ang": {"adsorbate O to surface Si": 3.2}, "height_of_its_lowest_O_over_the_outermost_O_ang": -1.27, "its_most_changed_bonds_free_and_adsorbed_ang": {"N–N": [[1.126, 1.123]], "N–O": [[1.179, 1.18]]}, "largest_move_in_the_slab_but_for_H_ang": {"O": 0.21}, "shortest_distance_to_its_periodic_images_ang": 11.33}, "parts_of_the_energy_eV": {"straining_the_slab": 0.02, "straining_the_adsorbate": 0.0, "joining_the_two_in_those_shapes": -0.37}, "rVV10's_term_within_the_whole_eV": -0.19, "bader_charges_e": {"net_on_the_adsorbate's_atoms": -0.02}, "dipole_of_the_free_adsorbate_debye": 0.12, "shift_of_the_vacuum_level_on_adsorption_eV": -0.09, "vibrations": {"about": "Harmonic and unscaled. The slab is fixed. Modes against the surface are rough, and those under 100 cm⁻¹ aren't listed.", "free_per_cm": [2343, 1338, 617, 616], "adsorbed_per_cm": [2355, 1340, 612, 610, 173], "change_of_zero_point_energy_on_adsorption_eV": 0.03}, "other_relaxed_structures": [{"binding": "No atom of it is within bonding distance of the surface. It accepts 1 hydrogen bond.", "energy_from_the_same_zero_eV": -0.32}], "structure": {"about": "In Å, from the slab's nearest atom, with z along the outward normal.", "cell_ang": [[12.048, 0.0, 0.0], [-0.184, 12.041, 0.0], [0.0, 0.0, 27.0]], "adsorbate": ["N -0.28 1.67 4.81", "N -0.08 1.23 3.80", "O 0.12 0.77 2.73"], "nearest_atoms_of_the_slab": ["O 0.00 0.00 0.00", "O 1.24 3.39 2.40", "O 0.82 -1.96 3.39", "O -1.62 -1.24 3.88", "O -1.32 3.74 2.57", "O -1.07 2.35 0.34", "Si -0.74 -2.30 3.03", "O 3.11 -0.21 3.62", "Si 0.09 1.54 -0.47", "O -0.94 -2.08 1.42", "Si 2.31 2.78 1.27", "Si -1.28 -0.98 0.27", "O 3.24 1.59 1.84", "Si 2.41 -1.66 3.20", "O 1.50 2.19 -0.01", "O -2.56 -0.12 0.77", "Si 0.12 4.61 2.47", "H -2.48 -1.51 4.19", "O 2.72 -1.87 1.59"]}}, "orbital_levels_from_the_vacuum_eV": {"about": "A thin slab's edges differ from a thick crystal's, and may be those of either face. An empty level within 1.2 eV of the vacuum is left out.", "r²SCAN+rVV10": {"clean_slab_over_the_whole_zone": {"highest_filled": -8.0, "lowest_empty": -2.19}, "free_adsorbate": {"highest_filled": -8.64, "lowest_empty": -1.22}, "with_the_adsorbate_on_the_mesh": {"highest_filled": -7.96, "lowest_empty": -2.12, "shares_of_those_on_the_adsorbate": [0.0, 0.03]}}, "HSE06": {"clean_slab_over_the_whole_zone": {"highest_filled": -8.93, "lowest_empty": -2.01}, "free_adsorbate": {"highest_filled": -9.42}, "with_the_adsorbate_on_the_mesh": {"highest_filled": -8.87, "lowest_empty": -1.91, "shares_of_those_on_the_adsorbate": [0.01, 0.03]}}}, "runs_below": "They are those on the slab with its adsorbate, and any that ran out of memory. The references' had like inputs, and are left out with their warnings. The first steps were stopped after six on purpose, which the DFT code can call a failure.", "run_times": ["search for poses with the learned potential PET-MAD-S 1.6.0 and D3 (98 atoms): 855 s on 16 vCPUs (Intel Xeon).", "r²SCAN+rVV10 first steps from several poses in the DFT code, 3 runs (98 atoms): 159 to 302 s each on 8 vCPUs (AMD EPYC, Intel Xeon).", "r²SCAN+rVV10 relaxation, 4 runs (98 atoms): 25 to 353 s each on 8 vCPUs (AMD EPYC, Intel Xeon).", "r²SCAN+rVV10 forces at displaced structures, for vibrations, in the DFT code (98 atoms): 385 s on 8 vCPUs (AMD EPYC).", "r²SCAN+rVV10 single point, 3 runs (98 atoms): 68 to 251 s each on 8 vCPUs (AMD EPYC, Intel Xeon).", "rev-vdW-DF2 and RPBE single points (98 atoms): 59 s on 8 vCPUs (Intel Xeon).", "HSE06 single point (98 atoms): 222 s on 8 vCPUs (AMD EPYC).", "ωB97M-V single point (98 atoms): 438 s on 8 vCPUs (AMD EPYC)."]}